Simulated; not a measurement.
{"formula": "Ta2Fe5SiB2", "space_group": "P4/mbm", "property": "electric field gradients and quadrupole couplings", "method": {"name": "r²SCAN", "program": "dft", "known_error": "In our tests on 74 crystals, 83 quadrupole couplings of various elements lay typically 10% from the measured ones, and within 25% four times in five, though small ones can be far off."}, "notes": ["The gradients are for atoms at rest. Vzz is the tensor's principal value of largest size. A coupling is the size of eQVzz/h, for the isotope's tabulated quadrupole moment Q (Stone, IAEA, INDC(NDS)-0833, 2021). A site's number counts its element's sites in the structure's order.", "Spin–orbit coupling is left out, which can move the gradients at and beside Ta. In our tests it moved some heavy elements' by next to nothing, and Bi's in Bi₂Se₃ by over half.", "The remaining notes are on the crystal's structure and ground state.", "r²SCAN puts the magnetic metals Cr, Fe and Co too low in energy beside many of their compounds, so one that has been made can seem unstable, most of all where that element is among its competing phases."], "caution": "Some of these results are doubtful; see the notes after them.", "structure": {"cell": {"a": 8.575, "c": 2.848}, "sites": [["Ta", "4g", 0.1764, 0.6764, 0], ["Fe", "2c", 0, 0.5, 0.5], ["Fe", "8j", 0.0673, 0.2146, 0.5], ["Si", "2a", 0, 0, 0], ["B", "4g", 0.3778, 0.8778, 0]], "relaxed_in": "r²SCAN", "starting_structure": "a calculated one from the Alexandria database"}, "values": {"sites": {"Ta": {"Vzz_1e21_V_per_m2": 18.4, "asymmetry": 0.02, "isotope": "181Ta", "quadrupole_coupling_size_MHz": 1412, "highest_NQR_line_MHz": 302}, "Fe1": {"Vzz_1e21_V_per_m2": 7.0, "asymmetry": 0.03}, "Fe2": {"Vzz_1e21_V_per_m2": 3.64, "asymmetry": 0.74}, "Si": {"Vzz_1e21_V_per_m2": 1.82, "asymmetry": 0.0}, "B": {"Vzz_1e21_V_per_m2": -0.09, "asymmetry": 0.25, "Vzz_axis": "along c", "isotope": "11B", "quadrupole_coupling_size_MHz": 0.091, "highest_NQR_line_MHz": 0.046}}}, "ground_state": {"method": "r²SCAN", "program": "dft", "energy_above_hull_meV_per_atom": 96, "magnetic_order": "none"}, "notes_on_the_results": {"notes": ["By Löwdin's projections, B's p orbital along the axis of Vzz holds 0.91 electrons, and the two across it 0.96 each on average. These counts move charge from anions to cations, so they compare only between sites with like neighbours, and to about 0.03 electron. In our tests an imbalance of under 0.2 electron followed the gradient poorly.", "At Ta, Fe1, Fe2 and Si, a coarser mesh of k-points may change the gradient by up to a quarter, or by 0.04 × 10²¹ V/m² where it is small."]}, "run_times": {"this_property": ["r²SCAN single point with electric field gradients (20 atoms, 936 k-points): 26 s on 16 vCPUs (AMD EPYC).", "r²SCAN single point with electric field gradients (20 atoms, 384 k-points): 43 s on 4 vCPUs (AMD EPYC).", "r²SCAN single point (20 atoms, 384 k-points): 62 s on 4 vCPUs (AMD EPYC).", "Together these used 14 vCPU-minutes."]}}